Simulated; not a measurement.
{"formula": "RhPt3Sn2", "space_group": "Pmc2_1", "property": "orbital make-up of the electronic states", "method": {"name": "r²SCAN, with Löwdin's projections of the states", "program": "our DFT code", "known_error": "In our tests on 61 crystals, our DFT code and VASP agreed within 0.05 eV on a centre and 1 point on a share nine times in ten, but another choice of orbitals often changes a share by 10 to 60% of itself, and typically moves a centre by 0.1 eV, or by 0.3 for an early metal's d and 0.7 for a metal's p."}, "notes": ["Our DFT code projects the states on free atoms' orbitals, made orthogonal by Löwdin's method, and our own script averages over energy, so counts and shares are approximate.", "A shell's centre is the mean energy of the middle 80% of its filled states, over all its element's atoms, and its marks are the means around their 10% and 90% points. Its count includes its share of the bonds, so a formally empty shell has one too.", "Energies are from the Fermi level, and states are counted down to −12 eV, or −17 for Sn 5s and Sn 5p. A shell may have gaps between its marks, so its centre is a mean and needn't be a level. Weight in a distant band can pull a mark far out, and the centre too.", "Densities of states are of both spins, and are converged to about 5%, except beside narrow peaks and in dips. Those at the Fermi level are averaged over about 0.1 eV, so beside a steep edge they take in its tail.", "The rest of the states lies in shells that aren't named, such as most elements' outer s, or in no orbital, as between the atoms. Most metals' empty p shells aren't projected on, so their neighbours' counts and shares take in part of that weight.", "These states are calculated without spin–orbit coupling, which would split Pt 5d and Sn 5p."], "structure": {"cell": {"a": 4.004, "b": 8.431, "c": 6.004}, "sites": [["Rh", "2a", 0, 0.0387, 0], ["Pt", "2a", 0, 0.3335, 0.4525], ["Pt", "2b", 0.5, 0.171, 0.709], ["Pt", "2b", 0.5, 0.4573, 0.1679], ["Sn", "2a", 0, 0.3447, 0.8997], ["Sn", "2b", 0.5, 0.1424, 0.2673]], "relaxed_in": "r²SCAN", "starting_structure": "a calculated one from the Alexandria database"}, "values": {"filled_shells": {"Rh 4d": {"electrons_per_atom": 8.5, "centre_eV": -2.24, "lower_mark_eV": -4.7, "upper_mark_eV": -0.8}, "Pt 5d": {"electrons_per_atom": 9.1, "centre_eV": -3.47, "lower_mark_eV": -5.7, "upper_mark_eV": -1.4}, "Sn 5s": {"electrons_per_atom": 1.3, "centre_eV": -8.57, "lower_mark_eV": -10.5, "upper_mark_eV": -2.7}, "Sn 5p": {"electrons_per_atom": 2.6, "centre_eV": -4.67, "lower_mark_eV": -7.5, "upper_mark_eV": -1.3}}, "states_at_the_fermi_level_per_eV_per_atom": 0.32, "mean_states_per_eV_per_atom_in_ranges_from_the_fermi_level": {"−1.5 to 0 eV": 0.73, "−0.3 to 0 eV": 0.4, "0 to 0.3 eV": 0.28, "0 to 1.5 eV": 0.37}, "shares_at_the_fermi_level_percent": {"Pt 5d": 36, "Rh 4d": 29, "Sn 5p": 21, "Sn 5s": 5, "the rest": 9}, "states_at_the_fermi_level_per_eV_per_atom_of_its_element": {"Rh 4d": 0.56, "Pt 5d": 0.23, "Sn 5s": 0.049, "Sn 5p": 0.2}}, "ground_state": {"method": "r²SCAN", "program": "our DFT code", "energy_above_hull_meV_per_atom": 77, "magnetic_order": "none"}, "notes_on_the_results": {"notes": ["Within 1.5 eV of the Fermi level the density of states, per eV and atom and averaged over about 0.1 eV, is highest (1.48) at the lower end of that range. Within 1.5 eV of the Fermi level it is lowest (0.28) at +0.20 eV."]}, "run_times": {"this_property": ["Our DFT code, r²SCAN single point with density of states (12 atoms, 270 k-points, 1,408-point k-mesh for the density of states): 96 s on 16 vCPUs (Intel Xeon)."]}}